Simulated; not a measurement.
{"formula": "Ca3Au4", "space_group": "R-3", "property": "Bader charges", "method": {"name": "r²SCAN, with Bader's analysis of the density", "program": "our DFT code", "known_error": "In our tests on over 100 crystals, our DFT code's and VASP's mean charges of an element differed by 0.01 e in the median, and by about 0.3 e at most, in perchlorates, where our DFT code's match a calculation with all the electrons."}, "notes": ["Sites are numbered by element in the order of the structure's list, and are given only where an element's atoms differ by 0.05 e or more.", "A Bader charge is not an oxidation state: in a salt it's usually smaller, and in an alloy it also counts how the atoms share the space.", "Our own script averages the atoms' charges, and gives any maximum of the density on a bond between two like atoms of a non-metal or metalloid to those atoms.", "Electrons between the atoms, as in an electride, count as an atom's unless the density has a maximum there.", "The values leave out spin–orbit coupling."], "structure": {"cell": {"a": 13.765, "c": 5.934}, "sites": [["Ca", "18f", 0.0456, 0.2089, 0.2375], ["Au", "3a", 0, 0, 0], ["Au", "3b", 0, 0, 0.5], ["Au", "18f", 0.0544, 0.444, 0.39]], "relaxed_in": "r²SCAN", "starting_structure": "a calculated one from the Materials Project"}, "values": {"mean_charges_e": {"Ca": 1.42, "Au": -1.07}, "charges_of_unlike_sites_e": {"Au1": -1.08, "Au2": -0.97, "Au3": -1.08}, "mean_basin_volumes_Å3": {"Ca": 13.6, "Au": 30.4}}, "ground_state": {"method": "r²SCAN", "program": "our DFT code", "energy_above_hull_meV_per_atom": 2, "magnetic_order": "none"}, "run_times": {"this_property": ["Our DFT code, r²SCAN single point with Bader charges (14 atoms, 320 k-points): 17 s on 16 vCPUs (AMD EPYC)."]}}